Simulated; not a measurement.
{"formula": "Y2P4O13", "space_group": "C222_1", "property": "band gap", "method": {"name": "HSE06, without phonons or spin–orbit coupling, but for the values that name the coupling", "program": "dft"}, "caution": "The crystal's structure or ground state is in some doubt; see the notes after the results.", "values": {"band_gap_eV": 7.61, "gap_type": "direct", "valence_top_at": "Γ", "conduction_bottom_at": "Γ", "least_direct_gap_eV": 7.61, "band_gap_with_spin_orbit_eV": 7.61}, "structure": {"cell": {"a": 7.041, "b": 17.35, "c": 8.588}, "sites": [["Y", "8c", 0.2502, 0.1465, 0.1467], ["P", "8c", 0.2138, 0.4359, 0.2737], ["P", "8c", 0.2407, 0.1594, 0.5008], ["O", "4b", 0, 0.4109, 0.25], ["O", "8c", 0.0789, 0.3518, 0.9032], ["O", "8c", 0.0787, 0.1574, 0.3828], ["O", "8c", 0.2044, 0.0837, 0.6062], ["O", "8c", 0.2092, 0.1162, 0.8962], ["O", "8c", 0.2336, 0.4797, 0.7017], ["O", "8c", 0.244, 0.2278, 0.6067]], "relaxed_in": "r²SCAN", "starting_structure": "a calculated one from the Materials Project"}, "ground_state": {"method": "r²SCAN", "program": "dft", "energy_above_hull_meV_per_atom": 7, "band_gap_eV": 6.43, "magnetic_order": "none"}, "notes_on_the_results": {"notes": ["Spin–orbit coupling doesn't change the gap in r²SCAN on this structure, and so is taken not to change HSE06's.", "The remaining notes are on the crystal's structure and ground state.", "Learned potentials relaxed some other structures of this formula and put them higher, and DFT didn't calculate them, so one may still be lower."], "on_the_method": {"known_error": "In our tests on 19 crystals other than halides to which it gave over 6 eV, HSE06 missed the measured gap, mostly an edge of absorption, by 0.65 eV on average, and was usually too narrow."}}, "run_times": {"this_property": ["HSE06 single point with band energies (38 atoms, 3×3×3 k-mesh, bands at 2 k-points): 68 s on 16 vCPUs (AMD EPYC).", "r²SCAN+SOC single point with band energies (38 atoms, 24 k-points, with a search for the band edges over many further k-points): 2.2 min on 16 vCPUs (AMD EPYC).", "Together these used 53 vCPU-minutes.", "Of these, the runs added for a study of the band edges with spin–orbit coupling (methods run: r²SCAN+SOC) used 35 vCPU-minutes.", "A calculation may also rest on runs that weren't added for it."]}}